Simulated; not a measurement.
{"formula": "Pt9ZnSn2", "space_group": "P4/mmm", "property": "plasma frequency and Fermi velocity", "method": {"name": "r²SCAN", "program": "The DFT code and BoltzTraP2 26.3.1", "known_error": "In our tests on 28 metals, its plasma frequencies missed the measured ones by 13% in the median and were mostly too high, most of all in the magnets Fe and FeSn, at 1.7 and 2.6 times the measured."}, "notes": ["BoltzTraP2 interpolated the bands from 270 irreducible k-points. The sums over the Fermi surface are at 300 K, without spin–orbit coupling. The plasma frequency is Drude's, unscreened. All electrons are taken to have one mean free path λ, which isn't calculated. Correlations that make electrons heavier are left out."], "values": {"plasma_frequency_eV": 2.8, "rms_fermi_velocity_1e5_m_per_s": 2.82, "resistivity_times_mean_free_path_1e-16_ohm_m2": 19.1, "lowest_plasma_frequency_eV": 2.02, "highest_plasma_frequency_eV": 3.12, "resistivity_times_mean_free_path_along_best_axis_1e-16_ohm_m2": 15.9, "resistivity_times_mean_free_path_along_worst_axis_1e-16_ohm_m2": 31.6}, "structure": {"cell": {"a": 3.983, "c": 11.934}, "sites": [["Pt", "1a", 0, 0, 0], ["Pt", "2e", 0, 0.5, 0.5], ["Pt", "2g", 0, 0, 0.331], ["Pt", "4i", 0, 0.5, 0.1584], ["Zn", "1c", 0.5, 0.5, 0], ["Sn", "2h", 0.5, 0.5, 0.326]], "relaxed_in": "r²SCAN", "starting_structure": "a calculated one from the Alexandria database"}, "ground_state": {"method": "r²SCAN", "program": "dft", "energy_above_hull_meV_per_atom": 0, "magnetic_order": "none"}, "notes_on_the_results": {"notes": ["The plasma frequency is 3.12 eV in the ab plane and 2.02 along c, with a root mean square of 2.80. On their own k-mesh, these sums have 0.60 states per eV and atom at the Fermi level.", "The resistivity times λ is 15.9 × 10⁻¹⁶ Ω m² in the ab plane and 31.6 along c, with a harmonic mean of 19.1.", "The remaining notes are on the crystal's structure and ground state.", "Spin–orbit coupling takes the ground state's density of states at the Fermi level from 0.58 to 0.44 per eV per atom."]}, "run_times": {"this_property": ["r²SCAN single point with band energies (12 atoms, 256 k-points, bands at 50 k-points): 22 s on 4 vCPUs (AMD EPYC).", "r²SCAN single point with band energies, 4 runs (12 atoms, 256 k-points): from 11 s (bands at 126 k-points) to 25 s (bands at 320 k-points) on 16 vCPUs (AMD EPYC), summing to 77 s.", "BoltzTraP2, band interpolation and Boltzmann transport, 3 runs (12 atoms, 9 bands): from 4 s (50 irreducible k-points) to 5 s (270 irreducible k-points) on 4 vCPUs (AMD EPYC), summing to 14 s.", "Together these used 23 vCPU-minutes."]}}